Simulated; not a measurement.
{"formula": "CrBr2", "space_group": "C2/m", "property": "magnetocrystalline anisotropy and orbital moments", "method": {"name": "r²SCAN with spin–orbit coupling, in the projected form, by second variation", "program": "dft", "known_error": "Our tests hardly cover such a crystal, and so don't give its error. r²SCAN has no unique form for spins that can tilt. On 60 random magnets with small cells, in the DFT code but with older PAW data and coarser k-meshes, the spin–orbit part in its multicollinear form, which we trust less, differed from the projected form's by a median of 21%, and had the other sign for 6. In the projected form, second variation came within 10% of self-consistent runs for 56 of the 58 of those that had both."}, "notes": ["These values belong to the calculated collinear order, which may well not be the real one, and another order would have others.", "In the calculated order, spins are opposed in half of the Cr–Cr pairs at 3.64 Å and in 3/4 at 3.98 Å. The real crystal's pattern can be another.", "The anisotropy is for 0 K, and includes the dipolar energy. We haven't tested the orbital moments against measurements.", "The remaining notes are on the crystal's structure and ground state.", "In our tests on five chlorides and bromides, the gap in r²SCAN with a U was up to 1.5 eV too narrow.", "r²SCAN+U+rVV10 can choose the wrong magnetic order, or give one to a crystal that really has none."], "caution": "Some of these results are doubtful; see the notes after them.", "structure": {"cell": {"a": 7.079, "b": 3.64, "c": 6.235, "beta": 94.61}, "sites": [["Cr", "2a", 0, 0, 0], ["Br", "4i", 0.3511, 0, 0.756]], "relaxed_in": "r²SCAN+U+rVV10 (U = 1 eV on Cr)", "starting_structure": "a calculated one from the Materials Project"}, "values": {"anisotropy_constant_MJ_per_m3": 0.5, "anisotropy_energy_meV_per_magnetic_atom": 0.25, "easy_axis": "[1 0.13 −0.87]", "hard_axis": "[0.26 1 0.42]", "direction_is_clear_of_the_known_error": null, "orbital_moments_μB": {"spins along [1 0.13 −0.87]": {"Cr": -0.002, "Br": 0.002}, "spins along [−0.41 1 −0.54]": {"Cr": 0.005, "Br": 0.0}}}, "ground_state": {"method": "r²SCAN+U+rVV10", "program": "dft", "energy_above_hull_meV_per_atom": 0, "magnetic_order": "antiferromagnetic"}, "notes_on_the_results": {"notes": ["These values may be far off, even in sign, since it is an insulator whose Cr has 4 of one spin's d orbitals, and none of the other's, over 80% full.", "Spin–orbit coupling is added to the collinear state by second variation. In r²SCAN the spin moments within atomic spheres are Cr ±3.54; Br ±0.05 and ±0.02 μB. This calculation leaves out the U, so its moments and gap differ from the ground state's. Without spin–orbit coupling, and on a rough k-mesh, the gap is about 1.3 eV.", "The easiest direction comes out as [1 0.13 −0.87]. Spins along [−0.41 1 −0.54] cost 0.251 meV per magnetic atom more, and along [0.26 1 0.42], the hardest, 0.384. The barrier between the first two is K = 0.50 MJ/m³. In our tests on insulators semilocal functionals have missed by as much as this K, so which direction is easiest is in some doubt. The order has less symmetry than the crystal, and this is for the domain whose spins are reversed by the shortest step along [011] and kept by that along [0 1 −1].", "In meV per magnetic atom, the energy along [−0.41 1 −0.54] less that along [1 0.13 −0.87] is made of +0.247 from spin–orbit coupling in second variation and +0.003 from the dipolar fields between the atoms (without a sample's shape). Half the change in each element's spin–orbit energy is Cr +0.282, Br −0.034. That splits what two elements cause together equally between them, and would add up to the first part if second order were exact.", "Orbital moments are means over a site's atoms, projected on orthogonalised (Löwdin) atomic orbitals, in second variation, and positive where parallel to the atom's spin.", "The dipolar part is summed over the spin density of the run without spin–orbit coupling. It leaves out each atom's field on itself, taking an atom to be all the points that lie nearest to it. With touching spheres as the atoms, it would be +0.010 meV per magnetic atom, in place of +0.003.", "In its projected form, r²SCAN sees the spin density only along the direction that is being tested, so a tilt of the spins away from that direction has no exchange field.", "The finest k-mesh has 320 points, with a smearing of 0.05 eV. The directions are compared by their free energies at that smearing. The PAW data and the cutoff, of 528 eV, are the defaults of the DFT code.", "The remaining notes are on the crystal's structure and ground state.", "The lowest calculated mixture of competing phases rests on the fitted energy of Cr, with which that metal's compounds are usually off by 0.1 eV for each of its atoms, and seldom by over 0.3. Alloys and other metal-rich compounds of Cr are left out in r²SCAN+U+rVV10, and one of them might lower the mixture.", "In its magnetic order, a distortion strains the crystal by up to 0.2% and shifts atoms by up to 0.02 Å, which is averaged out in the structure that is given."]}, "run_times": {"this_property": ["r²SCAN single point (12 atoms, 40 k-points, spin-polarised): 37 s on 4 vCPUs (Intel Xeon).", "NumPy and SciPy, dipolar sum over the spin density: 13 s on 4 vCPUs (Intel Xeon).", "r²SCAN single point with force-theorem magnetic anisotropy, continued from the converged state, 2 runs (12 atoms, 40 k-points, spin-polarised): 3.0 min and 11 min (320-point k-mesh for the non-self-consistent bands) on 4 vCPUs (Intel Xeon).", "Together these used 59 vCPU-minutes."]}}